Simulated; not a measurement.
{"formula": "Ti6MnIr5", "space_group": "Cmmm", "property": "orbital make-up of the electronic states", "method": {"name": "r²SCAN, with Löwdin's projections of the states", "program": "our DFT code", "known_error": "In our tests on 61 crystals, our DFT code and VASP agreed within 0.05 eV on a centre and 1 point on a share nine times in ten, but another choice of orbitals often changes a share by 10 to 60% of itself, and typically moves a centre by 0.1 eV, or by 0.3 for an early metal's d and 0.7 for a metal's p."}, "notes": ["Our DFT code projects the states on free atoms' orbitals, made orthogonal by Löwdin's method, and our own script averages over energy, so counts and shares are approximate.", "A shell's centre is the mean energy of the middle 80% of its filled states, over all its element's atoms, and its marks are the means around their 10% and 90% points. Its count includes its share of the bonds, so a formally empty shell has one too.", "Energies are from the Fermi level, and states are counted down to −12 eV, or −17 for Ti 3d. A shell may have gaps between its marks, so its centre is a mean and needn't be a level. Weight in a distant band can pull a mark far out, and the centre too.", "Densities of states are of both spins, and are converged to about 5%, except beside narrow peaks and in dips. Those at the Fermi level are averaged over about 0.1 eV, so beside a steep edge they take in its tail.", "The rest of the states lies in shells that aren't named, such as most elements' outer s, or in no orbital, as between the atoms. Most metals' empty p shells aren't projected on, so their neighbours' counts and shares take in part of that weight.", "These states are calculated without spin–orbit coupling, which would split Ir 5d.", "The remaining notes are on the crystal's structure and ground state.", "r²SCAN can give a metal moments that are too large, or that the real one lacks, and can choose the wrong order."], "caution": "The crystal's structure or ground state is in some doubt; see the notes after the results.", "structure": {"cell": {"a": 4.202, "b": 12.622, "c": 6.603}, "sites": [["Ti", "4k", 0, 0, 0.2394], ["Ti", "8n", 0, 0.3356, 0.2455], ["Mn", "2b", 0.5, 0, 0], ["Ir", "2c", 0.5, 0, 0.5], ["Ir", "4i", 0, 0.1666, 0], ["Ir", "4j", 0, 0.1671, 0.5]], "relaxed_in": "r²SCAN", "starting_structure": "a calculated one from the Alexandria database"}, "values": {"filled_shells": {"Ti 3d": {"electrons_per_atom": 2.8, "centre_eV": -3.0, "lower_mark_eV": -5.5, "upper_mark_eV": -0.6}, "Mn 3d": {"electrons_per_atom": 6.0, "centre_eV": -1.77, "lower_mark_eV": -3.7, "upper_mark_eV": -0.9}, "Ir 5d": {"electrons_per_atom": 8.0, "centre_eV": -3.95, "lower_mark_eV": -5.5, "upper_mark_eV": -2.1}}, "states_at_the_fermi_level_per_eV_per_atom": 0.73, "mean_states_per_eV_per_atom_in_ranges_from_the_fermi_level": {"−1.5 to 0 eV": 0.54, "−0.3 to 0 eV": 0.56, "0 to 0.3 eV": 0.99, "0 to 1.5 eV": 1.5}, "shares_at_the_fermi_level_percent": {"Ti 3d": 64, "Ir 5d": 19, "Mn 3d": 6, "the rest": 11}, "states_at_the_fermi_level_per_eV_per_atom_of_its_element": {"Ti 3d": 0.93, "Mn 3d": 0.54, "Ir 5d": 0.33}}, "ground_state": {"method": "r²SCAN", "program": "our DFT code", "energy_above_hull_meV_per_atom": 43, "magnetic_order": "antiferromagnetic", "kind_of_order_is_decided_in_this_method": false}, "notes_on_the_results": {"notes": ["Within 1.5 eV of the Fermi level the density of states, per eV and atom and averaged over about 0.1 eV, is highest (1.84) at +0.75 eV. Within 1.5 eV of the Fermi level it is lowest (0.39) at −0.70 eV.", "The remaining notes are on the crystal's structure and ground state.", "The magnetic order is undecided, since the lowest states are too close to rank with confidence."]}, "run_times": {"this_property": ["Our DFT code, r²SCAN single point with density of states (24 atoms, 162 k-points, 960-point k-mesh for the density of states, spin-polarised): 6.7 min on 16 vCPUs (AMD EPYC)."]}}